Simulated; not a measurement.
{"formula": "Sr3Ge2O7", "space_group": "I4/mmm", "property": "orbital make-up of the electronic states", "method": {"name": "r²SCAN, with Löwdin's projections of the states", "program": "our DFT code", "known_error": "In our tests on 61 crystals, our DFT code and VASP agreed within 0.05 eV on a centre and 1 point on a share nine times in ten, but another choice of orbitals often changes a share by 10 to 60% of itself, and typically moves a centre by 0.1 eV, or by 0.3 for an early metal's d and 0.7 for a metal's p."}, "notes": ["Our DFT code projects the states on free atoms' orbitals, made orthogonal by Löwdin's method, and our own script averages over energy, so counts and shares are approximate.", "A shell's centre is the mean energy of the middle 80% of its filled states, over all its element's atoms, and its marks are the means around their 10% and 90% points. Its count includes its share of the bonds, so a formally empty shell has one too.", "What a shell has below the lowest energy that is counted, as in the 2s bands of N, O and F, is left out, so its count can be short.", "Energies are from the valence-band top, and states are counted down to −12 eV, or −17 for Ge 4s. A shell may have gaps between its marks, so its centre is a mean and needn't be a level. Weight in a distant band can pull a mark far out, and the centre too.", "The shares of the highest filled and the lowest empty state are means over any states that are degenerate with them. Those within 0.3 eV can differ, since a flatter band nearby can outweigh that state.", "The rest of the states lies in shells that aren't named, such as most elements' outer s, or in no orbital, as between the atoms. Most metals' empty p shells aren't projected on, so their neighbours' counts and shares take in part of that weight.", "The empty d shell of Sr is projected on for the shares, and not for the counts.", "The d shell of Sr is wide enough to take in part of the neighbours' states, so its weight in the filled states can be too high.", "The remaining notes are on the crystal's structure and ground state.", "The gap in r²SCAN is typically 20 to 30% too narrow, by our tests."], "structure": {"cell": {"a": 3.823, "c": 19.938}, "sites": [["Sr", "2a", 0, 0, 0], ["Sr", "4e", 0, 0, 0.1838], ["Ge", "4e", 0, 0, 0.404], ["O", "2b", 0, 0, 0.5], ["O", "4e", 0, 0, 0.3094], ["O", "8g", 0, 0.5, 0.0947]], "relaxed_in": "r²SCAN", "starting_structure": "a calculated one from the Open Quantum Materials Database"}, "values": {"filled_shells": {"Ge 4s": {"electrons_per_atom": 0.6, "centre_eV": -7.97, "lower_mark_eV": -10.1, "upper_mark_eV": -4.8}, "Ge 4p": {"electrons_per_atom": 0.9, "centre_eV": -4.82, "lower_mark_eV": -7.3, "upper_mark_eV": -2.5}, "O 2p": {"electrons_per_atom": 5.2, "centre_eV": -2.08, "lower_mark_eV": -5.4, "upper_mark_eV": -0.5}}, "shares_within_0.3_eV_of_the_valence_band_top_percent": {"O 2p": 96, "Sr 4d": 2, "the rest": 1}, "shares_within_0.3_eV_of_the_conduction_band_bottom_percent": {"Ge 4s": 52, "O 2p": 19, "Ge 4p": 3, "Sr 4d": 1, "the rest": 25}, "shares_of_the_highest_filled_state_percent": {"O 2p": 98, "Sr 4d": 1, "the rest": 1}, "shares_of_the_lowest_empty_state_percent": {"Ge 4s": 51, "O 2p": 15, "Ge 4p": 2, "Sr 4d": 1, "the rest": 31}}, "ground_state": {"method": "r²SCAN", "program": "our DFT code", "energy_above_hull_meV_per_atom": 76, "magnetic_order": "none"}, "run_times": {"this_property": ["Our DFT code, r²SCAN single point with density of states, 2 runs (12 atoms, 7×7×7 k-mesh, 15×15×15 k-mesh for the density of states): 14 s each on 16 vCPUs (AMD EPYC).", "Of these, the runs added for the analysis of the shells (methods run: r²SCAN) used 3.7 vCPU-minutes.", "Of these, the runs added for the analysis of the band edges (methods run: r²SCAN) used 3.7 vCPU-minutes.", "A calculation may also rest on runs that weren't added for it."]}}